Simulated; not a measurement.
{"formula": "Sc2Ga", "space_group": "P6_3/mmc", "property": "Bader charges", "method": {"name": "r²SCAN, with Bader's analysis of the density", "program": "our DFT code", "known_error": "In our tests on over 100 crystals, our DFT code's and VASP's mean charges of an element differed by 0.01 e in the median, and by about 0.3 e at most, in perchlorates, where our DFT code's match a calculation with all the electrons."}, "notes": ["Sites are numbered by element in the order of the structure's list, and are given only where an element's atoms differ by 0.05 e or more.", "A Bader charge is not an oxidation state: in a salt it's usually smaller, and in an alloy it also counts how the atoms share the space.", "Our own script averages the atoms' charges, and gives any maximum of the density on a bond between two like atoms of a non-metal or metalloid to those atoms.", "Electrons between the atoms, as in an electride, count as an atom's unless the density has a maximum there."], "caution": "The crystal's structure or ground state is in some doubt; see the notes after the results.", "values": {"mean_charges_e": {"Sc": 1.24, "Ga": -2.47}, "charges_of_unlike_sites_e": {"Sc1": 1.18, "Sc2": 1.29}, "mean_basin_volumes_Å3": {"Sc": 13.7, "Ga": 33.6}}, "structure": {"cell": {"a": 4.799, "c": 6.116}, "sites": [["Sc", "2a", 0, 0, 0], ["Sc", "2c", "1/3", "2/3", 0.25], ["Ga", "2d", "1/3", "2/3", 0.75]], "relaxed_in": "r²SCAN", "starting_structure": "a calculated one from the Open Quantum Materials Database"}, "ground_state": {"method": "r²SCAN", "program": "our DFT code", "energy_above_hull_meV_per_atom": 0, "magnetic_order": "ferromagnetic", "kind_of_order_is_decided_in_this_method": false}, "notes_on_the_results": {"notes": ["The remaining notes are on the crystal's structure and ground state.", "The crystal's relaxation began in space group Pnma with 12 atoms in the primitive cell, and ended within 0.03 Å of the higher symmetry of space group P6_3/mmc.", "The magnetic order is undecided, since the lowest states are too close to rank with confidence. DFT often gives a metal weak moments that the real one lacks, so this one's may not be real."]}, "run_times": {"this_property": ["Our DFT code, r²SCAN single point with Bader charges (12 atoms, 360 k-points, spin-polarised): 32 s on 16 vCPUs (AMD EPYC)."]}}